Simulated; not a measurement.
{"formula": "BaSn2F11", "space_group": "Cmmm", "property": "Bader charges", "method": {"name": "r²SCAN, with Bader's analysis of the density", "program": "our DFT code", "known_error": "In our tests on over 100 crystals, our DFT code's and VASP's mean charges of an element differed by 0.01 e in the median, and by about 0.3 e at most, in perchlorates, where our DFT code's match a calculation with all the electrons."}, "notes": ["Sites are numbered by element in the order of the structure's list, and are given only where an element's atoms differ by 0.05 e or more.", "A Bader charge is not an oxidation state: in a salt it's usually smaller, and in an alloy it also counts how the atoms share the space.", "Our own script averages the atoms' charges, and gives any maximum of the density on a bond between two like atoms of a non-metal or metalloid to those atoms.", "The values leave out spin–orbit coupling.", "The remaining notes are on the crystal's structure and ground state.", "Where the moments lie on non-metals, the gap in r²SCAN can be far narrower than a hybrid functional's.", "r²SCAN can choose the wrong magnetic order, or give one to a crystal that really has none."], "caution": "The crystal's structure or ground state is in some doubt; see the notes after the results.", "structure": {"cell": {"a": 7.845, "b": 11.577, "c": 5.826}, "sites": [["Ba", "2a", 0, 0, 0], ["Sn", "4f", 0.25, 0.25, 0.5], ["F", "2c", 0.5, 0, 0.5], ["F", "4j", 0, 0.3054, 0.5], ["F", "16r", 0.1906, 0.1382, 0.2654]], "relaxed_in": "r²SCAN", "starting_structure": "a calculated one from the Alexandria database"}, "values": {"mean_charges_e": {"Ba": 1.81, "Sn": 2.86, "F": -0.68}, "charges_of_unlike_sites_e": {"F1": -0.09, "F2": -0.72, "F3": -0.75}, "mean_basin_volumes_Å3": {"Ba": 24.8, "Sn": 9.4, "F": 16.5}}, "ground_state": {"method": "r²SCAN", "program": "our DFT code", "energy_above_hull_meV_per_atom": 51, "magnetic_order": "ferromagnetic", "kind_of_order_is_decided_in_this_method": false}, "notes_on_the_results": {"notes": ["The basins leave out 15% of the cell, where the density is under 0.001 electrons per bohr³.", "The remaining notes are on the crystal's structure and ground state.", "The crystal's relaxation moved far from the starting structure.", "The crystal's relaxation began in space group Ibam with 28 atoms in the primitive cell, and ended within 0.03 Å of the higher symmetry of space group Cmmm.", "The magnetic order is undecided, since the lowest states are too close to rank with confidence."]}, "run_times": {"this_property": ["Our DFT code, r²SCAN single point with Bader charges (28 atoms, 96 k-points, spin-polarised): 51 s on 16 vCPUs (AMD EPYC)."]}}